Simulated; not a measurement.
{"formula": "Ta5CrMn4", "space_group": "P4/mmm", "property": "magnetic moments under pressure", "method": {"name": "r²SCAN, from cells of slightly less and more volume with the shape and atoms relaxed, at 0 K", "program": "dft", "known_error": "In our tests of r²SCAN on three strongly magnetic metals, the net moment's fall with pressure was within 12% of the measured one in two of them, but three times too small in YFe₂, and in 29 crystals whose d ln m/d ln V was 1 or more, another meta-GGA found no magnetic order in half, and typically differed by a factor of two in the rest."}, "notes": ["The values leave out spin–orbit coupling.", "The remaining notes are on the crystal's structure and ground state.", "r²SCAN puts the magnetic metals Cr, Fe and Co too low in energy beside many of their compounds, so one that has been made can seem unstable, most of all where that element is among its competing phases.", "r²SCAN can give a metal moments that are too large, or that the real one lacks, and can choose the wrong order."], "values": {"log_moment_slope_with_log_volume": 4.7, "hydrostatic_bulk_modulus_GPa": 241}, "structure": {"cell": {"a": 3.052, "c": 15.306}, "sites": [["Ta", "1a", 0, 0, 0], ["Ta", "2g", 0, 0, 0.1988], ["Ta", "2g", 0, 0, 0.3976], ["Cr", "1d", 0.5, 0.5, 0.5], ["Mn", "2h", 0.5, 0.5, 0.0992], ["Mn", "2h", 0.5, 0.5, 0.2977]], "relaxed_in": "r²SCAN", "starting_structure": "a calculated one from the Alexandria database"}, "ground_state": {"method": "r²SCAN", "program": "dft", "energy_above_hull_meV_per_atom": 17, "magnetic_order": "ferromagnetic"}, "notes_on_the_results": {"notes": ["With 2% less and more volume (steps of 0.02 in ln V), and the shape and atoms relaxed, in the same magnetic order, the pressure changes by +5.03 and −4.62 GPa, which is a bulk modulus of 241 GPa. Each 1% of volume changes a by 0.32% and c by 0.36%.", "The integral of the spin density's size, which is 0.19 μB per atom, changes by −8.91% when squeezed and by +9.90% when stretched, so d ln m/d ln V is 4.70. The net moment changes by −0.049 and +0.046 μB per formula unit."]}, "run_times": {"this_property": ["r²SCAN relaxation in a fixed cell, 5 runs (10 atoms, 676 k-points, spin-polarised): from 18 s (1 step) to 34 s (4 steps) on 16 vCPUs (AMD EPYC), summing to 2.1 min."]}}